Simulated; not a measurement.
{"formula": "Ag2Zn2Cl7", "space_group": "C2/m", "property": "band gap", "method": {"name": "HSE06, without phonons or spin–orbit coupling", "program": "dft", "known_error": "We have no test on such magnets, and in our tests on 44 magnetic insulators of 3d metals HSE06 missed the measured gap by 0.7 eV on average."}, "notes": ["Whether the gap is direct is judged in the zone of the magnetic cell, which is twice as large as the crystal's primitive cell and folds its bands.", "The remaining notes are on the crystal's structure and ground state.", "r²SCAN+rVV10 can choose the wrong magnetic order, or give one to a crystal that really has none."], "values": {"band_gap_eV": 0.55, "gap_type": "indirect", "least_direct_gap_eV": 0.62, "sizes_of_the_largest_moments_within_atomic_spheres_μB": {"Ag": 0.2, "Cl": 0.12}}, "structure": {"cell": {"a": 8.876, "b": 10.526, "c": 6.416, "beta": 108.5}, "sites": [["Ag", "4g", 0, 0.3057, 0], ["Zn", "4i", 0.223, 0, 0.4027], ["Cl", "2c", 0, 0, 0.5], ["Cl", "4i", 0.4151, 0, 0.7392], ["Cl", "8j", 0.2376, 0.1794, 0.224]], "relaxed_in": "r²SCAN+rVV10", "starting_structure": "a calculated one from the Alexandria database"}, "ground_state": {"method": "r²SCAN+rVV10", "program": "dft", "energy_above_hull_meV_per_atom": 94, "band_gap_eV": 0.13, "magnetic_order": "antiferromagnetic"}, "run_times": {"this_property": ["HSE06 single point with band energies, 2 runs (22 atoms, 12 k-points, spin-polarised): 70 s (bands at 5 k-points) and 3.0 min (bands at 9 k-points) on 16 vCPUs (Intel Xeon).", "PBEsol+U single point (22 atoms, 6 k-points, spin-polarised): 17 s on 4 vCPUs (Intel Xeon).", "HSE06 single point (22 atoms, 12 k-points, spin-polarised): 48 s on 16 vCPUs (Intel Xeon).", "Together these used 80 vCPU-minutes."]}}